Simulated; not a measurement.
{"material": "amorphous Al₂Hf₂O₇ on monolayer MoTe₂", "family": "amorphous insulators on monolayer channels", "design": {"channel": "MoTe2", "host": "Al", "guest": "Hf", "share": 0.5, "nitrogen": 0}, "what": "one cell of amorphous Al₂Hf₂O₇", "formula": "Al20Hf20O70", "method": "Quenched from the melt with the learned potential PET-MAD, which also gave the vibrations, and relaxed with its cell in r²SCAN (our DFT code). The gap with vibrations is from one snapshot, so its difference from the gap at rest is noisy. A gap is at Γ. It passes over one filled level for every 20 anions, and up to as many empty ones that are spread over fewer than ten atoms. The optical permittivity is from r²SCAN in VASP.", "check_against_measurements": {"summary": "This method failed its check, against 20 barriers for holes by photoemission on MoS₂ and WS₂ of one or more layers. A change of insulator was 1.31 eV off (root mean square), where 0.5 was allowed and predicting no change gives 1.28. The values were 1.0 eV off, and the worst, one each of TiO₂ and ZnO, 2.5 eV. Three changes of channel on silica were 0.95 eV off, against 0.57. Six conduction edges by internal photoemission were from 0.4 eV too low to 1.4 eV too high. These figures are from before hydrogen was tethered to the anions in the melt. The channel's gap, which the barrier for electrons subtracts, is unchecked, as are the density, the permittivity and the bonds.", "properties": {}}, "caveats": ["By our own rule, a cell is partly crystallised if its cations' strongest Bragg peak is over half a perfect crystal's. Glassy ones have 0.15 to 0.4 of it, and some lie between.", "The hybrid's gaps of these glasses can miss those of real films by about 2 eV either way. Silica's is 9.9 eV against a measured 8.9 (Afanas'ev and Stesmans, 2000)."], "quench_ps": 13.8, "partly_crystallised": false, "density_g_cm3": 6.605, "optical_permittivity_zz": 3.562, "gap_ev": {"r2scan": 4.712, "hse06": 5.762, "dielectric_dependent_pbe0": 6.805, "dielectric_dependent_pbe0_with_vibrations": 6.727}, "cations": {"Al": {"anions_around": 4.6, "median_bond_angstrom": 1.808}, "Hf": {"anions_around": 6.6, "median_bond_angstrom": 2.128}}, "largest_force_left_ev_angstrom": 0.027, "structure_from_learned_potential": {"lattice_angstrom": [[10.969, 0.0, 0.0], [0.0, 10.969, 0.0], [0.0, 0.0, 10.969]], "sites_fractional": [["O", 0.7333, 0.0689, 0.5958], ["O", 0.1967, 0.3906, 0.5133], ["O", 0.6521, 0.5876, 0.9944], ["O", 0.3392, 0.4156, 0.8279], ["O", 0.7647, 0.4829, 0.4072], ["Al", 0.8196, 0.0378, 0.1985], ["O", 0.9248, 0.3694, 0.2627], ["O", 0.1515, 0.3417, 0.2653], ["O", 0.6757, 0.3422, 0.1348], ["Hf", 0.7596, 0.6913, 0.4604], ["O", 0.778, 0.2688, 0.4911], ["Al", 0.0032, 0.8765, 0.5022], ["O", 0.9471, 0.9695, 0.6215], ["O", 0.0989, 0.3746, 0.765], ["Al", 0.164, 0.6685, 0.1069], ["O", 0.5368, 0.0443, 0.3837], ["Al", 0.573, 0.4523, 0.0598], ["Hf", 0.0218, 0.2868, 0.1284], ["Al", 0.4526, 0.0719, 0.9956], ["Hf", 0.3657, 0.3648, 0.4787], ["Al", 0.0525, 0.5765, 0.55], ["O", 0.4783, 0.087, 0.1586], ["O", 0.2531, 0.5694, 0.0053], ["Al", 0.0926, 0.2955, 0.6023], ["O", 0.6015, 0.36, 0.9145], ["O", 0.0302, 0.2406, 0.4404], ["O", 0.8345, 0.9655, 0.8917], ["O", 0.9274, 0.3914, 0.9888], ["O", 0.8566, 0.4587, 0.7594], ["O", 0.9713, 0.2012, 0.6629], ["O", 0.0308, 0.0089, 0.414], ["Al", 0.6453, 0.6961, 0.8633], ["O", 0.1642, 0.0802, 0.7969], ["O", 0.3743, 0.4604, 0.3225], ["O", 0.5406, 0.5664, 0.1803], ["O", 0.3862, 0.1787, 0.8895], ["Hf", 0.8917, 0.1153, 0.5039], ["Hf", 0.98, 0.0526, 0.7855], ["Hf", 0.266, 0.4503, 0.165], ["O", 0.5039, 0.8007, 0.2331], ["Hf", 0.9407, 0.8252, 0.9468], ["O", 0.1289, 0.7817, 0.5043], ["O", 0.4316, 0.2592, 0.629], ["O", 0.4497, 0.4924, 0.5895], ["O", 0.6925, 0.9421, 0.1859], ["Hf", 0.7285, 0.2319, 0.9776], ["O", 0.3372, 0.2137, 0.3616], ["Al", 0.9505, 0.3458, 0.8255], ["Hf", 0.2809, 0.7536, 0.6216], ["O", 0.9792, 0.4277, 0.5455], ["O", 0.6821, 0.8347, 0.5221], ["O", 0.623, 0.8523, 0.7717], ["O", 0.8672, 0.2088, 0.8593], ["Hf", 0.7499, 0.3253, 0.3115], ["Al", 0.3257, 0.312, 0.9515], ["O", 0.6139, 0.0821, 0.9453], ["Hf", 0.6011, 0.1724, 0.549], ["Hf", 0.5126, 0.4099, 0.7539], ["Al", 0.5441, 0.6248, 0.6025], ["O", 0.2816, 0.9239, 0.6876], ["O", 0.0743, 0.5308, 0.1312], ["O", 0.0683, 0.1268, 0.1989], ["Hf", 0.109, 0.9492, 0.1533], ["Hf", 0.3242, 0.1066, 0.6957], ["O", 0.0183, 0.601, 0.8774], ["Hf", 0.211, 0.8991, 0.869], ["O", 0.0365, 0.8542, 0.7985], ["O", 0.8479, 0.1682, 0.102], ["O", 0.5669, 0.2789, 0.3794], ["Hf", 0.79, 0.4264, 0.5846], ["Al", 0.8961, 0.6163, 0.7589], ["O", 0.6364, 0.8161, 0.9851], ["O", 0.3551, 0.9511, 0.9662], ["Al", 0.1731, 0.6963, 0.362], ["O", 0.1343, 0.7995, 0.0218], ["O", 0.8071, 0.1271, 0.3301], ["O", 0.0586, 0.9973, 0.9768], ["Al", 0.6764, 0.9406, 0.8917], ["Al", 0.5741, 0.891, 0.625], ["Hf", 0.1997, 0.5445, 0.8279], ["Al", 0.0461, 0.3992, 0.3825], ["Al", 0.9581, 0.5477, 0.0238], ["Al", 0.475, 0.168, 0.3012], ["O", 0.2376, 0.9859, 0.2733], ["O", 0.7678, 0.6954, 0.267], ["O", 0.4152, 0.3793, 0.0725], ["O", 0.925, 0.6565, 0.6057], ["Al", 0.9155, 0.7641, 0.2403], ["O", 0.9003, 0.6895, 0.0799], ["O", 0.1873, 0.3177, 0.0339], ["Hf", 0.6459, 0.7159, 0.1362], ["O", 0.0783, 0.5661, 0.391], ["O", 0.1758, 0.5938, 0.6492], ["O", 0.3154, 0.6904, 0.4431], ["O", 0.573, 0.6395, 0.4374], ["Al", 0.5499, 0.9552, 0.2508], ["O", 0.5494, 0.5922, 0.7752], ["O", 0.907, 0.7959, 0.4028], ["O", 0.2681, 0.6393, 0.2254], ["O", 0.0848, 0.7678, 0.2404], ["Hf", 0.442, 0.6399, 0.3198], ["O", 0.7044, 0.5884, 0.6139], ["O", 0.9224, 0.9134, 0.1635], ["Hf", 0.1683, 0.1307, 0.3669], ["O", 0.4944, 0.0348, 0.6349], ["O", 0.8103, 0.7147, 0.8458], ["O", 0.4641, 0.7661, 0.6162], ["O", 0.2104, 0.1616, 0.5676], ["O", 0.2649, 0.7226, 0.8098], ["O", 0.6495, 0.325, 0.6636]]}, "structure_after_r2scan": {"lattice_angstrom": [[11.028, -0.265, -0.109], [-0.265, 10.789, -0.17], [-0.109, -0.17, 11.059]], "sites_fractional": [["O", 0.7181, 0.0608, 0.5912], ["O", 0.1981, 0.3841, 0.5017], ["O", 0.6493, 0.592, 0.9991], ["O", 0.3399, 0.416, 0.8299], ["O", 0.7689, 0.4838, 0.4025], ["Al", 0.8204, 0.0339, 0.1944], ["O", 0.9274, 0.3631, 0.2699], ["O", 0.151, 0.3403, 0.2645], ["O", 0.6736, 0.3508, 0.1389], ["Hf", 0.7515, 0.6871, 0.4508], ["O", 0.7764, 0.2655, 0.4916], ["Al", 0.0025, 0.87, 0.5077], ["O", 0.9395, 0.964, 0.623], ["O", 0.1042, 0.3724, 0.7597], ["Al", 0.1615, 0.6644, 0.1068], ["O", 0.5342, 0.054, 0.3805], ["Al", 0.5689, 0.4552, 0.0623], ["Hf", 0.0174, 0.2859, 0.1291], ["Al", 0.464, 0.0813, 0.9905], ["Hf", 0.3685, 0.3726, 0.4754], ["Al", 0.056, 0.5898, 0.5497], ["O", 0.4835, 0.0958, 0.1563], ["O", 0.253, 0.5686, 0.0076], ["Al", 0.0959, 0.2951, 0.5977], ["O", 0.6017, 0.3628, 0.915], ["O", 0.024, 0.2355, 0.4431], ["O", 0.8433, 0.9613, 0.9039], ["O", 0.8978, 0.3855, 0.004], ["O", 0.8607, 0.4471, 0.7575], ["O", 0.9672, 0.2038, 0.6638], ["O", 0.0267, 0.0022, 0.4197], ["Al", 0.6538, 0.6948, 0.8661], ["O", 0.1649, 0.0798, 0.7984], ["O", 0.371, 0.465, 0.3218], ["O", 0.5237, 0.576, 0.1734], ["O", 0.3914, 0.1813, 0.8822], ["Hf", 0.8835, 0.107, 0.5027], ["Hf", 0.9825, 0.043, 0.7906], ["Hf", 0.2663, 0.4485, 0.1623], ["O", 0.4947, 0.8098, 0.2327], ["Hf", 0.9437, 0.8206, 0.9542], ["O", 0.1231, 0.7712, 0.515], ["O", 0.4296, 0.2618, 0.6232], ["O", 0.4422, 0.4993, 0.5978], ["O", 0.6865, 0.9397, 0.1809], ["Hf", 0.7431, 0.2566, 0.9804], ["O", 0.3362, 0.2132, 0.3637], ["Al", 0.9524, 0.3219, 0.7882], ["Hf", 0.2919, 0.7529, 0.625], ["O", 0.9843, 0.4292, 0.5455], ["O", 0.6826, 0.8348, 0.51], ["O", 0.6456, 0.8619, 0.7641], ["O", 0.879, 0.1986, 0.8641], ["Hf", 0.7527, 0.3205, 0.3098], ["Al", 0.3196, 0.3083, 0.9476], ["O", 0.6226, 0.0909, 0.9445], ["Hf", 0.5945, 0.1768, 0.5453], ["Hf", 0.5122, 0.4089, 0.7551], ["Al", 0.5472, 0.63, 0.6057], ["O", 0.2794, 0.9235, 0.691], ["O", 0.0729, 0.5175, 0.1253], ["O", 0.0581, 0.1247, 0.2054], ["Hf", 0.1077, 0.95, 0.1578], ["Hf", 0.3242, 0.1081, 0.695], ["O", 0.0223, 0.5917, 0.8827], ["Hf", 0.2139, 0.8992, 0.8734], ["O", 0.0343, 0.8487, 0.8036], ["O", 0.8412, 0.1695, 0.1068], ["O", 0.5653, 0.2899, 0.3808], ["Hf", 0.7933, 0.4333, 0.5798], ["Al", 0.9054, 0.6094, 0.7651], ["O", 0.6358, 0.8197, 0.9773], ["O", 0.3615, 0.9563, 0.9657], ["Al", 0.1719, 0.6997, 0.3618], ["O", 0.1369, 0.7977, 0.0251], ["O", 0.8058, 0.1174, 0.3308], ["O", 0.0677, 0.9975, 0.9821], ["Al", 0.684, 0.9487, 0.8934], ["Al", 0.5968, 0.9088, 0.6218], ["Hf", 0.2031, 0.5435, 0.8289], ["Al", 0.0517, 0.3972, 0.3866], ["Al", 0.953, 0.5388, 0.0232], ["Al", 0.4706, 0.1758, 0.2994], ["O", 0.2348, 0.9909, 0.2793], ["O", 0.7578, 0.6985, 0.2578], ["O", 0.4122, 0.3747, 0.0713], ["O", 0.9258, 0.6484, 0.6144], ["Al", 0.9136, 0.7567, 0.2389], ["O", 0.907, 0.6816, 0.0829], ["O", 0.1828, 0.309, 0.0303], ["Hf", 0.6338, 0.7294, 0.1332], ["O", 0.0816, 0.5647, 0.3923], ["O", 0.1827, 0.5894, 0.6489], ["O", 0.3158, 0.7113, 0.4399], ["O", 0.5648, 0.631, 0.4372], ["Al", 0.5485, 0.9656, 0.2468], ["O", 0.5569, 0.5939, 0.7745], ["O", 0.9106, 0.7797, 0.4025], ["O", 0.2623, 0.6393, 0.2277], ["O", 0.0832, 0.7665, 0.2417], ["Hf", 0.4374, 0.6506, 0.3191], ["O", 0.7035, 0.5903, 0.6077], ["O", 0.9191, 0.9076, 0.1629], ["Hf", 0.1635, 0.1339, 0.3726], ["O", 0.4918, 0.0382, 0.6336], ["O", 0.8163, 0.7031, 0.8515], ["O", 0.4733, 0.7724, 0.6207], ["O", 0.2041, 0.159, 0.5709], ["O", 0.2696, 0.725, 0.8138], ["O", 0.6477, 0.3339, 0.6584]]}, "run_times": ["r²SCAN and HSE06 on the channel in our DFT code, 2 runs (3 to 12 atoms): 17 to 235 s each on 16 vCPUs (AMD EPYC, Intel Xeon).", "melt, quench and vibrations of the glass with PET-MAD, 6 runs (110 atoms): 1,183 to 3,055 s each on 4 vCPUs (AMD EPYC, Intel Xeon).", "r²SCAN relaxation of the glass in our DFT code, 6 runs (110 atoms): 103 to 421 s each on 16 vCPUs (AMD EPYC, Intel Xeon).", "levels of the glass in our DFT code, once with HSE06 and twice with dielectric-dependent PBE0, 6 runs (110 atoms): 289 to 497 s each on 16 vCPUs (AMD EPYC).", "melt and quench of the film with PET-MAD, 16 runs (166 atoms): 999 to 2,696 s each on 4 vCPUs (AMD EPYC, Intel Xeon).", "relaxation of the sheet on the film with PET-MAD and D3, 16 runs (202 atoms): 389 to 1,817 s each on 4 vCPUs (AMD EPYC, Intel Xeon).", "r²SCAN+rVV10 relaxation of the stack in our DFT code, 16 runs (202 atoms): 135 to 577 s each on 16 vCPUs (AMD EPYC, Intel Xeon)."]}